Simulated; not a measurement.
{"formula": "Mg15Si", "space_group": "P-6m2", "property": "surface energy and work function", "of": {"face": "(1 0 -1 0)", "terminations": ["4 Mg, with Mg3Si at 0.90 Å beneath it as cut", "4 Mg, with 4 Mg at 0.92 Å and Mg3Si at 2.72 Å beneath it as cut"]}, "method": {"name": "r²SCAN on a slab", "program": "dft", "known_error": "In our r²SCAN tests, work functions were 0.2 eV too low on average and up to 0.7 (37 faces of 16 crystals), and five elements' mean surface energies within 21% of measurement; compounds' are untested."}, "notes": ["The surface stress is rough: in our test on one face of a metal, it went from 0.8 to 1.9 N/m with the mesh and the thickness.", "The cut breaks 34.4 Mg–Mg (3.08 to 3.19 Å) and 3.1 Mg–Si (3.14 Å) bonds per nm², for the two new faces together.", "The slab's two sides differ, so its energy and stress are their means, and any pair of numbers is in the order of the terminations.", "The slab is bare and stoichiometric. A learned potential (PET-OMat) chose its cut and starting positions, from which r²SCAN relaxed it, with its middle held. A reconstruction may have been missed, and no other thickness was tried."], "values": {"mean_surface_energy_J_per_m2": 0.68, "work_function_eV": [3.57, 3.69], "mean_tensile_surface_stress_averaged_over_directions_N_per_m": 0.7, "outer_atoms_move_out_from_slab_middle_A": [{"Mg": -0.02}, {"Mg": {"least": -0.15, "greatest": 0.0}}]}, "structure": {"cell": {"a": 6.283, "c": 10.193}, "sites": [["Mg", "1a", 0, 0, 0], ["Mg", "2h", "1/3", "2/3", 0.2478], ["Mg", "3j", 0.5016, 0.4984, 0], ["Mg", "3k", 0.4974, 0.5026, 0.5], ["Mg", "6n", 0.8354, 0.1646, 0.2578], ["Si", "1b", 0, 0, 0.5]], "relaxed_in": "r²SCAN", "starting_structure": "a calculated one from the Alexandria database", "slab": {"atoms": 32, "thickness_A": 10.9, "surface_cell": {"a": 6.28, "b": 10.19, "gamma": 90.0}}}, "ground_state": {"method": "r²SCAN", "program": "dft", "energy_above_hull_meV_per_atom": 68, "magnetic_order": "none"}, "notes_on_the_results": {"notes": ["Another cut of this face gives 0.67 J/m², as the mean of its two sides."]}, "run_times": {"this_property": ["The learned potential PET-OMat, first guess at the structure, which DFT may not use (16 atoms): 8 s on 4 vCPUs (Intel Xeon).", "The learned potential PET-OMat, screening and relaxations of candidate slabs, 3 runs (at most 112 atoms): from 38 s (1 face) to 2.6 min (12 faces) on 16 vCPUs (AMD EPYC), summing to 4.2 min.", "r²SCAN relaxation in a fixed cell, 3 runs (cell with vacuum, 4 steps): from 16 s (16 atoms, 36 k-points) to 68 s (32 atoms, 24 k-points) on 4 vCPUs (Intel Xeon), summing to 2.3 min.", "r²SCAN relaxation in a fixed cell (48 atoms, 36 k-points, cell with vacuum, 4 steps): 6 s on one H100 GPU.", "r²SCAN single point, 3 runs (16 atoms): from 10 s (81 k-points, cell with vacuum) to 3.1 min (648 k-points) on 4 vCPUs, summing to 3.5 min.", "r²SCAN single point, 4 runs: from 12 s (16 atoms, 567 k-points) to 3.4 min (48 atoms, 45 k-points, cell with vacuum) on 16 vCPUs, summing to 4.6 min.", "r²SCAN relaxation in a fixed cell, 2 runs (cell with vacuum): 28 s (32 atoms, 24 k-points, 3 steps) and 60 s (48 atoms, 36 k-points, 4 steps) on 16 vCPUs (AMD EPYC).", "r²SCAN single point, 2 runs (cell with vacuum): 34 s (32 atoms, 54 k-points) and 84 s (48 atoms, 45 k-points) on 16 vCPUs (AMD EPYC).", "Together these used 3.7 vCPU-hours and 6 s of an H100.", "These runs were for 6 cuts of its faces together."]}}